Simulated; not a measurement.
{"formula": "V2Zn2Ga", "space_group": "Cmcm", "property": "electric field gradients and quadrupole couplings", "method": {"name": "r²SCAN", "program": "dft", "known_error": "In our tests on 74 crystals, none a known magnet or with a U, 83 quadrupole couplings lay typically 10% from the measured ones, but small ones can be far off, and in four salts with nearly degenerate d orbitals Fe's Mössbauer splittings were mostly 1.6 to 3 times too large."}, "notes": ["The gradients are for atoms at rest. Vzz is the tensor's principal value of largest size. A coupling is the size of eQVzz/h, for the isotope's tabulated quadrupole moment Q (Stone, IAEA, INDC(NDS)-0833, 2021). A site's number counts its element's sites in the structure's order.", "The gradients are those of the magnetic state, whose order, uneven filling of the orbitals or slight distortion can give a site a gradient or an asymmetry that the structure's symmetry forbids. Where it makes a site's atoms differ, the largest is given. An NQR line leaves out the hyperfine field of that order, which would split it."], "caution": "Some of these results are doubtful; see the notes after them.", "structure": {"cell": {"a": 4.196, "b": 20.728, "c": 3.254}, "sites": [["V", "4c", 0, 0.1466, 0.25], ["V", "4c", 0, 0.7597, 0.25], ["Zn", "4c", 0, 0.5548, 0.25], ["Zn", "4c", 0, 0.9533, 0.25], ["Ga", "4c", 0, 0.3399, 0.25]], "relaxed_in": "r²SCAN", "starting_structure": "a calculated one from the Alexandria database"}, "values": {"sites": {"V1": {"Vzz_1e21_V_per_m2": 1.87, "asymmetry": 0.64, "isotope": "51V", "quadrupole_coupling_size_MHz": 2.36, "highest_NQR_line_MHz": 0.483}, "V2": {"Vzz_1e21_V_per_m2": 1.16, "asymmetry": 0.03, "isotope": "51V", "quadrupole_coupling_size_MHz": 1.46, "highest_NQR_line_MHz": 0.313}, "Zn1": {"Vzz_1e21_V_per_m2": 4.01, "asymmetry": 0.28, "isotope": "67Zn", "quadrupole_coupling_size_MHz": 11.8, "highest_NQR_line_MHz": 3.5}, "Zn2": {"Vzz_1e21_V_per_m2": 1.36, "asymmetry": 0.92, "isotope": "67Zn", "quadrupole_coupling_size_MHz": 4.02, "highest_NQR_line_MHz": 1.08}, "Ga": {"Vzz_1e21_V_per_m2": -8.67, "asymmetry": 0.13, "Vzz_axis": "along a", "isotope": "69Ga", "quadrupole_coupling_size_MHz": 35.8, "highest_NQR_line_MHz": 18.0}}}, "ground_state": {"method": "r²SCAN", "program": "dft", "energy_above_hull_meV_per_atom": 53, "magnetic_order": "antiferromagnetic"}, "notes_on_the_results": {"notes": ["By Löwdin's projections, Ga's p orbital along the axis of Vzz holds 1.06 electrons, and the two across it 0.93 each on average. These counts move charge from anions to cations, so they compare only between sites with like neighbours, and to about 0.03 electron. In our tests an imbalance of under 0.2 electron followed the gradient poorly.", "At V1, V2, Zn1 and Zn2, a coarser mesh of k-points may change the gradient by up to a quarter, or by 0.04 × 10²¹ V/m² where it is small.", "Where the asymmetry is near 1, Vzz's sign and axis say little.", "The remaining notes are on the crystal's structure and ground state.", "Only some starts reach its moments, and DFT often gives such a metal moments that the real one lacks, so this one's may not be real."]}, "run_times": {"this_property": ["r²SCAN single point with electric field gradients, 2 runs (10 atoms, spin-polarised): 3.2 min (1,260 k-points) and 7.3 min (2,880 k-points) on 16 vCPUs (AMD EPYC).", "r²SCAN single point (10 atoms, 624 k-points, spin-polarised): 2.1 min on 16 vCPUs (AMD EPYC).", "Together these used 3.4 vCPU-hours."]}}